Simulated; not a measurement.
{"subject": "Segregation of S in place of Si to the (110) twin boundary of NiSi (MnP type)", "series": ["Guests in place of Si at the (110) twin boundary of NiSi (MnP type), in which the guest changes", "S in place of Si at the grain boundaries of NiSi (MnP type), in which the boundary changes"], "method": "Plane-wave PAW r²SCAN, at a cutoff of 480 eV, with no spin–orbit coupling, zero-point energy or entropy. The periodic cell has 144 sites and one guest for every 0.68 nm² of the boundary, 8.3 Å from its images. Its size is fixed, and its second boundary, whose atoms are held, is 12.5 Å away. The learned potential PET-MAD proposed forms at the boundary from 42 starts. r²SCAN relaxed 5 of those forms, mostly the likeliest to be lowest. The perfect crystal, in a cell of 96 sites, was searched likewise. Throughout, the perfect crystal included, the guest replaces one Si atom. It may prefer another sort of site, which isn't compared here. A guest beside a vacancy wasn't tried, and a large one may lie lower there. Relaxations ran to 0.015 eV/Å, looser than the program's default, on 6 k-points with a Gaussian smearing of 0.25 eV. Each energy is a single point on 36 k-points, at a smearing of 0.15 eV, with a search for lower electronic states, extrapolated to no smearing. In those the program solves a few k-points and interpolates to the rest, which isn't its default, and the search's trials take a coarser mesh. The other cells' meshes are about as dense. The other methods are such single points on r²SCAN's lowest structures, scaled to their own volume of NiSi: PBEsol (360 eV, lengths × 0.9978) and RPBE (360 eV, lengths × 1.0162). Neighbours are an element's atoms up to 1.25 times as far as its nearest. A segregation energy is a form's energy less that of the guest's lowest form in the perfect crystal, so a negative one means that the boundary binds it. Whether the guest would dissolve or precipitate isn't tested.", "known_errors": "In our tests on 6 cases in conducting compounds, twice the area moved the lowest segregation energy by 0.03 eV on average (3% of the mean size, and at most 0.05 eV), and the change in the work of separation by 0.02 eV on average (2% of the mean size, and at most 0.03 eV). Harder searches on other potentials found a form over 0.05 eV lower, in the bulk or at the boundary, in 1 of 20 random cases, and on the faces in 1 of 20. The wider cells were of NiAl, RuAl and TiN, the searches were in those, ZrN and TaN, and neither had a silicide or an antisite.", "lab_check": "Too few measurements could be compared to pass or fail our segregation energies in conducting compounds. Against the only one, a loosely measured free energy in NiAl, r²SCAN bound the guest too strongly, by 438% of the measured size.", "clean_boundary": {"method": "r²SCAN", "crystal": "MnP type", "disorientation_deg": 66.63, "energy_J_m2": 0.647, "excess_volume_A": -0.05, "work_of_separation_J_m2": 3.24, "roomiest_hole_radius_A": 1.94, "roomiest_hole_radius_in_the_bulk_A": 1.93, "repeat_in_coincidence_cells": 1, "found_by": "A search of 999 trials on interatomic potentials, ranked by the learned PET-MAD, varied the grains' slide, the boundary's number of atoms and its repeat, at the crystal's composition. r²SCAN relaxed the lowest candidates, and this is the lowest of those that ended soundly, or the simplest that ties with it."}, "in_the_perfect_crystal": [{"form": "in place of Si", "r²SCAN": {"site_without_the_guest": {"neighbours": "6 Ni at a mean 2.34 Å and 4 Si at a mean 2.91 Å", "Voronoi_volume_A3": 12.3}, "guest_to_neighbours_A": {"Ni": [2.19, 2.32, 2.33, 2.33, 2.36, 2.36], "Si": [2.75, 2.75, 3.17, 3.28, 3.31, 3.31, 3.35, 3.35, 3.37, 3.37]}, "guest_Voronoi_volume_A3": 12.4, "largest_move_of_the_host_A": 0.08, "guest_Bader_charge_e": -0.65}}], "at_the_boundary": [{"form": "in place of Si, 2.2 Å from the plane (the roomiest site)", "such_places_per_nm2": 5.88, "r²SCAN": {"site_without_the_guest": {"neighbours": "6 Ni at a mean 2.36 Å and 4 Si at a mean 2.88 Å", "Voronoi_volume_A3": 12.5}, "guest_to_neighbours_A": {"Ni": [2.22, 2.33, 2.36, 2.36, 2.37, 2.48], "Si": [2.66, 2.8, 3.19, 3.25, 3.31]}, "guest_Voronoi_volume_A3": 12.8, "largest_move_of_the_host_A": 0.1, "guest_Bader_charge_e": -0.69, "segregation_energy_eV": -0.3}}, {"form": "in place of Si, 1.0 Å from the plane", "such_places_per_nm2": 5.88, "r²SCAN": {"site_without_the_guest": {"neighbours": "5 Ni at a mean 2.30 Å and 3 Si at a mean 2.55 Å", "Voronoi_volume_A3": 12.1}, "guest_to_neighbours_A": {"Ni": [2.26, 2.27, 2.28, 2.3, 2.33], "Si": [2.53, 2.59, 2.74]}, "guest_Voronoi_volume_A3": 12.3, "largest_move_of_the_host_A": 0.07, "guest_Bader_charge_e": -0.73, "segregation_energy_eV": -0.25}}, {"form": "in place of Si, 1.9 Å from the plane", "such_places_per_nm2": 5.88, "r²SCAN": {"site_without_the_guest": {"neighbours": "6 Ni at a mean 2.33 Å and 3 Si at a mean 2.80 Å", "Voronoi_volume_A3": 12.0}, "guest_to_neighbours_A": {"Ni": [2.21, 2.3, 2.31, 2.34, 2.36, 2.38], "Si": [2.71, 2.81, 3.18, 3.28, 3.29, 3.31, 3.31, 3.32, 3.36, 3.36]}, "guest_Voronoi_volume_A3": 12.3, "largest_move_of_the_host_A": 0.18, "guest_Bader_charge_e": -0.68, "segregation_energy_eV": -0.16}}, {"form": "in place of Si, 3.3 Å from the plane", "such_places_per_nm2": 5.88, "r²SCAN": {"site_without_the_guest": {"neighbours": "6 Ni at a mean 2.34 Å and 4 Si at a mean 2.88 Å", "Voronoi_volume_A3": 12.2}, "guest_to_neighbours_A": {"Ni": [2.21, 2.31, 2.32, 2.33, 2.34, 2.39], "Si": [2.59, 2.79, 3.17]}, "guest_Voronoi_volume_A3": 12.3, "largest_move_of_the_host_A": 0.09, "guest_Bader_charge_e": -0.66, "segregation_energy_eV": 0.13}}, {"form": "in place of Si, 0.4 Å from the plane (the tightest site)", "such_places_per_nm2": 5.88, "r²SCAN": {"site_without_the_guest": {"neighbours": "7 Ni at a mean 2.44 Å and 3 Si at a mean 2.59 Å", "Voronoi_volume_A3": 11.8}, "guest_off_that_site_A": 0.32, "guest_to_neighbours_A": {"Ni": [2.17, 2.25, 2.25, 2.45, 2.46], "Si": [2.54, 2.78, 2.96, 3.05]}, "guest_Voronoi_volume_A3": 12.3, "largest_move_of_the_host_A": 0.2, "guest_Bader_charge_e": -0.66, "segregation_energy_eV": 0.19}}], "lowest_form": {"segregation_energy_eV": {"r²SCAN": -0.3, "PBEsol": -0.24, "RPBE": -0.25}, "agreement": "The methods agree on the sign. In r²SCAN, PBEsol and RPBE the boundary binds the guest. They span 0.06 eV, or 20% of the largest."}, "cohesion": {"method": "The cell is parted at a cut whose work is within 3% of the least that was found for the clean boundary, by 13 Å of vacuum, with a dipole correction, and relaxed. The change in the work of separation is the guest's energy on the faces less that in its lowest form at the boundary (Rice and Wang's measure), so a positive one strengthens it and a negative one embrittles it. This is ideal brittle parting, with no plasticity, and it matters only as far as the guest gathers there. r²SCAN relaxed 2 of the potential's forms on the faces.", "lab_check": "Too few measurements could be compared to pass or fail our changes to cohesion in conducting compounds. r²SCAN had the right sign for 0 of 2 guests that mechanical tests find to strengthen NiAl's boundaries, or for 2 of 2 with the guest left where the cut finds it. No other compound was checked.", "doubts": ["Some of these results are doubtful; see the notes after them."], "with_the_guest_in_its_lowest_form_on_or_just_under_either_face": {"form": "in place of Si, 0.7 Å beyond the outermost plane of a face that ends in Ni and Si", "r²SCAN": {"site_without_the_guest": {"neighbours": "3 Ni at a mean 2.29 Å and 3 Si at a mean 2.67 Å"}, "guest_off_that_site_A": 1.02, "guest_to_neighbours_A": {"Si": [2.16], "Ni": [2.26, 2.3]}, "largest_move_of_the_host_A": 0.25, "guest_Bader_charge_e": -1.01, "change_in_work_function_eV": 0.26, "segregation_energy_eV": -2.63}, "change_in_work_of_separation_eV_per_guest": {"r²SCAN": -2.33, "PBEsol": -2.13, "RPBE": -2.29}, "at_this_coverage": {"r²SCAN": {"J_m2": -0.55, "percent_of_the_clean_work": -16.9}}, "agreement": "The methods agree on the sign. In r²SCAN, PBEsol and RPBE it lowers the work of separation of the boundary. They span 0.20 eV, or 9% of the largest."}, "with_the_guest_left_where_that_cut_finds_it": {"form": "in place of Si, 0.9 Å beneath the outermost plane of a face that ends in Ni and Si, though open to the vacuum", "r²SCAN": {"site_without_the_guest": {"neighbours": "5 Ni at a mean 2.28 Å and 2 Si at a mean 2.59 Å"}, "guest_to_neighbours_A": {"Ni": [2.09, 2.1, 2.3, 2.36, 2.45], "Si": [2.83, 3.0, 3.3, 3.39, 3.4]}, "largest_move_of_the_host_A": 0.3, "guest_Bader_charge_e": -0.67, "change_in_work_function_eV": -0.06, "segregation_energy_eV": -1.42}, "change_in_work_of_separation_eV_per_guest": {"r²SCAN": -1.12, "PBEsol": -1.12, "RPBE": -1.06}, "at_this_coverage": {"r²SCAN": {"J_m2": -0.26, "percent_of_the_clean_work": -8.1}}, "agreement": "The methods agree on the sign. In r²SCAN, PBEsol and RPBE it lowers the work of this parting, which isn't the easiest. They span 0.06 eV, or 5% of the largest."}, "notes_on_the_results": {"doubts": ["So its faces are metastable, and the value of a guest that disturbs them is unsure by up to about 0.3 eV."]}}, "structure": {"about": "The lowest form at the boundary, relaxed in r²SCAN, in Å, from the guest outwards. The boundary is normal to z.", "cell": [[5.569, 6.108, 0.0], [-5.569, 6.108, 0.0], [0.0, 0.0, 25.082]], "atoms": "S 0.00 0.00 0.00; Ni 1.48 1.45 0.81; Ni 2.13 -0.72 -0.58; Ni -0.68 0.57 2.18; Ni -1.29 -1.80 0.82; Ni -1.28 0.08 -1.99; Ni -0.66 2.28 -0.71; Si 0.91 -2.49 0.23; Si 0.92 -0.63 -2.57; Si -2.01 2.16 1.20; Si -1.94 -2.14 -1.50; Si -2.80 -0.28 1.75; Si 2.75 1.54 -1.12; Si 2.80 -0.23 1.80; Si 0.80 -0.88 3.18; Si -2.86 1.51 -1.10; Si -0.05 1.81 -2.93; Ni -3.41 -0.71 -0.58; Ni 1.47 -2.86 -2.00; Si 0.86 3.71 0.24; Si -0.02 2.80 2.59; Ni 2.12 -2.45 2.16; Ni -0.63 -3.83 -0.71; Ni 1.49 1.29 3.48; Ni -0.63 -2.02 -3.42; Ni 1.46 3.23 -2.00; Ni -1.35 -1.61 3.51; Ni 2.16 1.09 -3.38; Si 0.00 -3.29 2.59; Ni -4.15 1.42 0.86; Si -1.97 -3.94 1.19; Si -1.91 0.65 4.10; Ni -1.30 4.34 0.89; Si -1.88 -0.28 -4.26; Si -1.90 4.01 -1.46; Ni 4.26 0.12 -2.03; Ni 2.12 3.63 2.17; Ni -3.42 1.10 -3.36; Ni 1.49 -1.01 -4.83; Si -0.04 -4.28 -2.93; Si -4.70 -0.61 -2.49; Ni -0.64 4.08 -3.41; Ni -1.31 1.97 -4.85; Ni 4.92 0.60 2.19; Si 5.49 -0.03 -0.07; Ni -0.62 2.37 4.92; Si 0.89 1.25 -5.28; Si 2.74 -2.74 -3.92; Ni -4.07 1.29 3.48; Si 3.65 0.66 4.11; Ni 2.15 -0.78 5.05; Si -2.84 -2.74 -3.91; Si -0.06 -1.52 5.46; Si 3.69 -0.30 -4.30; Ni -1.35 4.51 3.52; Si 0.88 0.96 5.81; Si 2.72 3.04 4.41; Si 2.71 -3.06 4.41; Ni -3.42 -0.78 5.04; Si 0.80 5.22 3.15; Ni -0.61 -3.75 4.91; Si -0.02 -2.44 -5.73; Ni -0.62 -0.18 -6.20; Ni -4.08 -1.01 -4.79; Ni -1.31 0.20 6.34; Ni -1.30 -4.13 -4.84; Si -0.02 3.68 -5.72; Si -0.06 4.59 5.45; Ni 1.48 -2.93 6.38; Ni 2.17 2.95 -6.17; Si 0.90 -4.87 -5.28; Ni 1.48 3.18 6.37; Ni 2.17 -3.16 -6.18; Si 2.77 -0.94 -6.76; Si -2.82 -0.93 -6.74; Si -1.87 1.54 -7.10; Si -1.91 2.46 6.83; Si -4.68 0.95 5.81; Ni 4.26 0.20 6.34; Ni 1.49 0.80 -7.50; Si 2.75 -1.22 7.27; Si -2.82 -1.22 7.26; Ni 4.95 -0.18 -6.21; Si -1.91 -3.65 6.83; Ni -0.62 -1.95 7.71; Ni -1.31 -2.34 -7.64; Ni 2.16 1.04 7.76; Si 3.70 1.54 -7.10; Si -0.04 0.32 8.25; Si -0.01 -0.63 -8.44; Ni -3.41 1.04 7.76; Ni -4.07 0.80 -7.51; Ni -1.30 3.76 -7.64; Si 0.93 -3.02 -8.14; Si 0.93 3.09 -8.13; Ni -0.62 4.16 7.71; Si 0.90 2.76 8.64; Ni -0.58 1.63 -9.04; Si 0.90 -3.35 8.64; Ni 1.48 -1.08 9.18; Ni 2.15 -1.27 -9.07; Ni -1.30 2.04 9.13; Ni -3.42 -1.27 -9.07; Si -2.73 0.91 -9.40; Si 2.84 0.91 -9.40; Si -1.89 -1.81 9.62; Si -0.01 5.48 -8.44; Si -0.04 -5.79 8.25; Ni -1.30 -4.07 9.13; Ni -0.58 -4.48 -9.04; Ni -4.09 -1.08 9.18; Si 2.76 0.62 10.06; Ni -1.27 -0.57 -10.37; Si 3.68 -1.81 9.62; Si -2.81 0.62 10.06; Si -1.93 -2.79 -9.96; Ni -0.62 -0.10 10.51; Si -1.93 3.32 -9.96; Ni 1.51 2.48 -10.38; Si 0.86 0.26 -10.78; Ni 1.51 -3.62 -10.38; Ni 2.17 2.88 10.55; Ni 4.29 -0.57 -10.37; Ni 2.17 -3.23 10.55; Si -0.03 2.12 11.08; Si 0.06 -2.15 -11.35; Si 0.91 -1.51 11.44; Ni 4.95 -0.10 10.51; Si -0.03 -3.99 11.07; Si -4.71 0.26 -10.78; Ni -0.64 1.78 -11.68; Ni 2.21 -1.43 -11.71; Si 0.06 3.96 -11.35; Ni 1.47 0.71 11.98; Ni -1.29 -2.25 11.85; Ni -3.36 -1.43 -11.71; Si 0.92 4.60 11.44; Ni -0.64 -4.32 -11.68; Ni -1.29 3.85 11.85; Si -1.86 0.04 12.47; Ni -4.10 0.71 11.98; Si 2.77 2.42 -12.30; Si -2.80 2.42 -12.30; Si 3.71 0.03 12.47"}, "run_times": ["relaxations with the learned potential PET-MAD, which propose the guest's sites, 3 runs (96 to 144 atoms): 58 to 359 s each on 16 vCPUs (AMD EPYC).", "r²SCAN relaxation, 13 runs (96 to 144 atoms): 98 to 643 s each on 8 vCPUs (AMD EPYC).", "r²SCAN single point, with a search for lower electronic states, in the DFT code, 2 runs (96 atoms): 336 to 440 s each on 8 vCPUs (AMD EPYC).", "PBEsol stresses of the perfect crystal, for its lattice, in the DFT code (8 atoms): 54 s on 16 vCPUs (AMD EPYC).", "PBEsol single point, with a search for lower electronic states, in the DFT code, 2 runs (96 atoms): 165 to 244 s each on 8 vCPUs (AMD EPYC).", "RPBE stresses of the perfect crystal, for its lattice, in the DFT code (8 atoms): 49 s on 16 vCPUs (AMD EPYC).", "RPBE single point, with a search for lower electronic states, in the DFT code, 2 runs (96 atoms): 156 to 219 s each on 8 vCPUs (AMD EPYC).", "r²SCAN single point, with a search for lower electronic states, in the DFT code, 3 runs (144 atoms): 41 to 66 s each on one H200.", "r²SCAN single point, with a search for lower electronic states, in the DFT code, 6 runs (144 atoms): 494 to 654 s each on 16 vCPUs (AMD EPYC).", "PBEsol single point, with a search for lower electronic states, in the DFT code, 3 runs (144 atoms): 20 to 26 s each on one H200.", "PBEsol single point, with a search for lower electronic states, in the DFT code, 2 runs (144 atoms): 23 to 32 s each on one H100.", "RPBE single point, with a search for lower electronic states, in the DFT code, 3 runs (144 atoms): 22 to 27 s each on one H200.", "RPBE single point, with a search for lower electronic states, in the DFT code, 2 runs (144 atoms): 23 to 26 s each on one H100."]}